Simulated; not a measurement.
{"formula": "Na8GeAs4", "space_group": "Fd-3m", "property": "point defect", "of": {"defect": "interstitial As"}, "method": {"name": "HSE06 supercell at one k-point, with the atoms held where r²SCAN left them after a search in PBEsol, and corrected for its size", "program": "VASP 6.6.1, with our DFT code for the band gap and the permittivities, and pydefect 0.10.1 for the correction"}, "notes": ["Charges from +1 to −3 were calculated, in a supercell of 52 atoms whose images lie 9.7 Å apart. There, at one mean-value k-point, away from Γ, VASP relaxed 19 defect structures with PBEsol, and then, with r²SCAN, the best at each charge that the defect held. A relaxation stops, often at its first step in the second functional, once it is predicted to gain under 4 meV more in the first or 8 meV in the second, and that gain is counted. One that runs out of steps may have up to 50 meV left. The size correction (after Kumagai and Oba) uses a static permittivity of 10.3, from our DFT code's perturbation theory with r²SCAN. That functional gives this crystal a direct gap of only 0.44 eV, so the permittivity is a rough one, from a coarse k-mesh that avoids the points of high symmetry.", "Only its likeliest places were calculated, so a lower one may have been missed. Only the nearest neighbours are listed, so longer bonds may be left out.", "A shallow level's depth isn't the hybrid's own, since the model takes its mass and permittivity from the study in r²SCAN."], "caution": "Some of these results are doubtful; see the notes after them.", "structure": {"origin_choice": 2, "cell": {"a": 13.732}, "sites": [["Na", "16c", 0, 0, 0], ["Na", "48f", 0.3986, 0.125, 0.125], ["Ge", "8a", 0.125, 0.125, 0.125], ["As", "32e", 0.2304, 0.2304, 0.2304]], "relaxed_in": "r²SCAN", "starting_structure": "a guess, made by putting other elements into another crystal's structure, and relaxing or resizing it with learned potentials"}, "values": {"host_band_gap_eV": 0.71, "stable_charges": null, "transition_levels": [{"charges": "+1/0", "above_valence_band_eV": 0.68, "below_conduction_band_eV": 0.02, "kind": "shallow donor"}]}, "ground_state": {"method": "r²SCAN", "program": "our DFT code", "energy_above_hull_meV_per_atom": 0, "magnetic_order": "none"}, "notes_on_the_results": {"notes": ["VASP then ran HSE06 on three of the defect's structures and on the perfect cell, with the atoms held. Those are the states that were stable in r²SCAN or might become so, and the hybrid hasn't tested any other charge. The valence-band top is the perfect cell's highest level, moved by r²SCAN's step from its k-point to the true top, and the gap of 0.7 eV is HSE06's by our DFT code.", "The study in r²SCAN has these doubts. A separate search, for the crystal's doping limits, found this defect lower, with a formation energy at the valence-band top of −0.06 eV at a charge of +3 and 0.11 eV at +2. So which charges are stable isn't settled, nor is any level or energy that this undercuts. The hybrid ran only on its structures, so a level beside a charge of +3 and +2 isn't settled here either.", "As the Fermi level rises through the gap, the defect's charge seems to go from +1 to 0. (+1/0) is shallow: no deeper state of its electron was found, and a hydrogen-like model with a calculated band mass of 0.16 free-electron masses binds it by roughly 0.021 eV. No negative state was found to be stable in the gap (though the crossing (+1/−1) lies only 0.14 eV inside the conduction band).", "Counting from the valence-band top, the study from r²SCAN's energies, in the same gap, has (+1/0) at 0.57 eV.", "At a charge of +1, it has 2 As at 2.47 to 2.71 Å and 3 Na at 2.69 to 2.99 Å, and one Na atom has moved 1.6 Å away from it.", "The remaining notes are on the crystal's structure and ground state.", "In r²SCAN, a gap as narrow as this crystal's is often half the real one, or less."], "on_the_method": {"known_error": "This sort of defect wasn't checked systematically, but donors' levels deeper than 0.1 eV were 0.3 eV from measured ones on average, and anion vacancies' 0.5 eV."}}, "run_times": {"this_property": ["Our DFT code, r²SCAN single point (26 atoms, 16 k-points): 12 s on 4 vCPUs (Intel Xeon).", "Our DFT code, HSE06 single point with band energies (26 atoms, 3×3×3 k-mesh, bands at 1 k-point): 44 s on 32 vCPUs (AMD EPYC).", "Our DFT code, r²SCAN single point with band energies (26 atoms, 3×3×3 k-mesh, bands at 4 k-points): 25 s on 4 vCPUs (Intel Xeon).", "Our DFT code, r²SCAN DFPT permittivity and Born charges with their ground state (26 atoms, 16 k-points): 5.1 min on 16 vCPUs (AMD EPYC).", "Our DFT code, r²SCAN DFPT Γ-point phonons with their ground state (26 atoms, 16 k-points): 27 min on 16 vCPUs (Intel Xeon).", "pydefect, finite-size charge corrections, 29 runs: 2 to 3 s each on 4 vCPUs (AMD EPYC), summing to 65 s.", "Its runs, timed or not, include those on the perfect crystal, and the semilocal search for the defect's structures."]}}